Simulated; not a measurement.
{"formula": "CaBPO5", "space_group": "P3_121", "property": "band gap under pressure", "method": {"name": "r²SCAN, from cells of slightly less and more volume with the shape and atoms relaxed, at 0 K", "program": "dft", "known_error": "In our tests of r²SCAN on nine mostly stiff crystals without moments, the gap's dE/d ln V was on average 1.0 eV from the measured one and its dE/dP 7 meV per GPa, though a soft crystal's error per GPa can be many times that."}, "notes": ["The remaining notes are on the crystal's structure and ground state.", "The gap in r²SCAN is typically 20 to 30% too narrow, by our tests."], "structure": {"cell": {"a": 6.623, "c": 6.723}, "sites": [["Ca", "3a", 0.3982, 0, "1/3"], ["B", "3a", 0.8977, 0, "1/3"], ["P", "3b", 0.4186, 0, "5/6"], ["O", "3b", 0.9521, 0, "5/6"], ["O", "6c", 0.1368, 0.6033, 0.3193], ["O", "6c", 0.158, 0.3502, 0.0403]], "relaxed_in": "r²SCAN", "starting_structure": "a calculated one from the Materials Project"}, "values": {"gap_slope_with_pressure_meV_per_GPa": 33.2, "gap_slope_with_log_volume_eV": -3.56, "least_direct_gap_slope_with_log_volume_eV": -3.56, "hydrostatic_bulk_modulus_GPa": 107}, "ground_state": {"method": "r²SCAN", "program": "dft", "energy_above_hull_meV_per_atom": 0, "band_gap_eV": 6.22, "magnetic_order": "none"}, "notes_on_the_results": {"notes": ["With 2% less and more volume (steps of 0.02 in ln V), and the shape and atoms relaxed, the pressure changes by +2.24 and −2.04 GPa, which is a bulk modulus of 107 GPa. Each 1% of volume changes a by 0.34% and c by 0.33%.", "The r²SCAN gap changes by +71 meV when squeezed and by −72 meV when stretched, so dE/d ln V is −3.56 eV and dE/dP is 33.2 meV per GPa.", "The gap stays direct, so the least direct gap has nearly the same slope."]}, "run_times": {"this_property": ["r²SCAN relaxation in a fixed cell, 5 runs (24 atoms, 180 k-points): from 13 s (2 steps) to 23 s (6 steps) on 16 vCPUs (AMD EPYC), summing to 84 s.", "r²SCAN single point with band energies, 3 runs (24 atoms, 48 k-points, bands at 50 k-points): 8 to 15 s each on 16 vCPUs (AMD EPYC), summing to 35 s.", "Together these used 32 vCPU-minutes."]}}